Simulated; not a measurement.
{"formula": "NbOF3", "space_group": "P-1", "property": "refractive index and optical absorption", "method": {"name": "r²SCAN+rVV10 by independent particles, moved to HSE06's gap, without excitons, local fields, phonons or spin–orbit coupling", "program": "dft", "known_error": "In our tests on 54 crystals with direct gaps over 1.2 eV, it missed the refractive index measured below the gap by 3% on average, while Abbe numbers were about a quarter too high, and absorption near the edge was often only half the measured."}, "notes": ["Local fields would lower the index and the absorption most for light polarised perpendicular to its layers. In our tests on four layered semiconductors, that index less the one within the layers was 0.2 to 0.6 too high, so a large birefringence may be half the real one, and a small one many times too small or of the wrong sign.", "The onsets share the error of HSE06's gap. In our tests on 35 oxides of early transition metals to which it gave over 4 eV, HSE06's gap was always wider than the measured one, mostly an edge of absorption, by 1.0 eV on average.", "Coordinates of k are in the reciprocal axes of the conventional cell.", "The remaining notes are on the crystal's structure and ground state.", "In a wide-gap oxide of Ti, V, Nb, Ta, Mo or W, the gap in r²SCAN+rVV10 is typically 0 to 15% below the measured edge of absorption, by our tests."], "structure": {"cell": {"a": 6.024, "b": 7.624, "c": 8.673, "alpha": 101.67, "beta": 104.45, "gamma": 113.67}, "sites": [["Nb", "2i", 0.0125, 0.0351, 0.2068], ["Nb", "2i", 0.1537, 0.4075, 0.6302], ["O", "2i", 0.0585, 0.208, 0.7196], ["O", "2i", 0.0748, 0.2177, 0.4022], ["F", "2i", 0.0536, 0.1813, 0.0456], ["F", "2i", 0.1933, 0.621, 0.8015], ["F", "2i", 0.198, 0.6186, 0.488], ["F", "2i", 0.346, 0.0636, 0.2429], ["F", "2i", 0.3477, 0.0868, 0.8995], ["F", "2i", 0.5075, 0.4978, 0.6838]], "relaxed_in": "r²SCAN+rVV10", "starting_structure": "a calculated one from the Alexandria database"}, "values": {"refractive_index_at_long_wavelengths": 1.66, "electronic_permittivity": 2.76, "refractive_index_at_589_nm": 1.69, "refractive_index_at_589_nm_by_polarisation": {"at 22° from a": 1.63, "at 33° from c": 1.7, "at 47° from b": 1.73}, "birefringence_at_long_wavelengths": 0.089, "birefringence_at_589_nm": 0.101, "abbe_number": 34, "onset_of_direct_absorption_at_1_per_μm_eV": 5.75, "onset_above_band_gap_eV": 0.3, "onset_of_direct_absorption_at_10_per_μm_eV": 6.22, "direct_absorption_at_589_nm_per_μm": 0, "efficiency_of_an_ideal_solar_cell_0.5_μm_thick_by_direct_absorption_percent": 0.0}, "ground_state": {"method": "r²SCAN+rVV10", "program": "dft", "energy_above_hull_meV_per_atom": 71, "magnetic_order": "none"}, "notes_on_the_results": {"notes": ["Every transition is moved up by 1.09 eV, which makes the least direct gap 5.51 eV, as in HSE06. The band gap in HSE06 is 5.46 eV, and without phonons nothing is absorbed between the two.", "The transition across r²SCAN+rVV10's least direct gap, at the zone-boundary point k = (0, 0, 0.5), is forbidden or nearly so: its Kane energy 2|p|²/m is under 0.01 eV. The first transition at that point whose mean Kane energy is 1 eV or more lies 0.80 eV higher.", "Some polarisation reaches 1 per μm at 5.56 eV, and at 6.24 eV all of them do, a spread of 0.68 eV. The first polarisation lies at 18° from b and the last at 20° from a, 85° apart. In between, the strongest absorption falls back to 0.57 per μm, at 5.72 eV.", "Up to 13 eV, the mean ε₂, smoothed by 0.1 eV, has peaks of 6.3 at 6.5 eV, 3.0 at 7.6 eV, 2.3 at 8.7 eV and 3.2 at 11.2 eV.", "The remaining notes are on the crystal's structure and ground state.", "The crystal lies 71 meV per atom above another structure of this formula, one from our own calculations in space group Cmcm."]}, "run_times": {"this_property": ["HSE06 single point with band energies (20 atoms, 18 k-points, bands at 7 k-points): 9 s on 16 vCPUs (AMD EPYC).", "r²SCAN+rVV10 single point with independent-particle optics (20 atoms, 60 k-points, 168 bands, k·p interpolation between the k-points): 71 s on 16 vCPUs (Intel Xeon).", "r²SCAN+rVV10 single point with independent-particle optics (20 atoms, 60 k-points, 1 k-point for the optics, 58 empty bands): 38 s on 16 vCPUs (Intel Xeon).", "Together these used 31 vCPU-minutes."]}}